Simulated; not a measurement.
{"material": "amorphous Ge₁₇Ag₁₀Se₄₅S₂₈", "nominal_atomic_percent": {"Ag": 10.0, "Ge": 17.0, "S": 28.0, "Se": 45.0}, "how_its_cells_were_made": "The learned potential PET-MAD-S 1.6 cooled 6 melts of about 100 atoms (starting temperature 1100 to 1300 K) at 12 to 15 K/ps, under 1 GPa and with its pressure corrected to DFT's, to 45% of their starting temperature, and then to 300 K in a few ps. VASP, in r²SCAN+rVV10 without spin, then relaxed each glass's atoms and volume at 0 K. The melts were cooled under a load, which was chosen to bring six trial glasses near their measured densities. So fast a quench leaves more disorder than a real glass has, and the composition may really crystallise or unmix.", "cell": "Number 5 of 6. One cell's values scatter about the glass's.", "atoms_in_the_cell": {"Ag": 10, "Ge": 17, "S": 28, "Se": 45}, "structure": {"method": "A learned potential's quench, last relaxed in r²SCAN+rVV10 by our DFT code.", "cubic_cell_side_angstrom": 13.961, "positions_angstrom": {"Ag": [[9.32, 6.06, 8.82], [1.52, 1.28, 8.9], [9.6, 3.07, 2.01], [8.33, 0.68, 0.85], [0.56, 13.46, 3.33], [2.0, 2.55, 6.3], [1.09, 6.37, 5.37], [11.93, 4.75, 2.81], [4.0, 10.31, 1.62], [4.1, 6.71, 7.83]], "Ge": [[13.73, 11.07, 0.56], [5.66, 1.09, 2.61], [5.12, 0.96, 9.49], [4.21, 7.2, 11.33], [11.59, 8.11, 5.82], [4.67, 5.53, 3.57], [1.43, 9.0, 9.26], [7.86, 3.04, 10.29], [8.31, 9.27, 6.23], [4.07, 13.8, 1.27], [9.08, 6.09, 5.0], [11.78, 0.22, 1.32], [10.42, 4.58, 11.61], [5.58, 2.63, 6.13], [3.34, 11.98, 9.38], [1.02, 0.51, 13.7], [6.41, 9.73, 9.46]], "S": [[9.72, 1.77, 10.06], [13.8, 1.56, 12.06], [8.3, 4.26, 12.14], [11.66, 4.08, 13.39], [4.77, 10.74, 10.61], [3.04, 1.35, 13.91], [4.84, 8.12, 0.87], [6.16, 13.26, 8.46], [0.89, 3.58, 9.77], [1.14, 12.29, 13.25], [2.35, 4.97, 7.12], [10.54, 4.67, 5.88], [5.59, 8.03, 12.94], [10.41, 7.6, 3.97], [11.05, 3.33, 9.83], [7.94, 7.11, 6.65], [4.35, 2.5, 8.07], [6.29, 1.71, 11.21], [6.68, 2.57, 1.4], [0.82, 5.17, 8.51], [8.51, 9.54, 12.39], [10.5, 5.07, 0.86], [13.42, 3.22, 6.09], [13.18, 8.3, 8.93], [6.68, 10.35, 7.3], [4.63, 8.68, 5.13], [12.16, 12.02, 1.83], [3.29, 0.07, 10.47]], "Se": [[1.99, 8.06, 11.38], [7.88, 9.65, 3.91], [1.6, 13.92, 6.64], [4.25, 1.4, 4.6], [13.22, 0.11, 10.57], [11.64, 6.11, 7.19], [2.76, 8.93, 7.43], [12.52, 7.63, 0.29], [12.12, 1.53, 6.04], [3.49, 4.9, 0.43], [5.62, 10.37, 4.06], [10.71, 0.63, 13.15], [1.1, 11.34, 9.65], [5.02, 12.15, 13.75], [2.29, 6.91, 0.54], [1.1, 9.78, 2.08], [7.2, 12.87, 13.04], [12.83, 9.58, 12.9], [10.49, 9.93, 6.89], [7.83, 1.79, 6.09], [5.97, 7.38, 9.63], [7.95, 4.67, 3.51], [11.45, 12.85, 11.83], [6.57, 6.26, 2.31], [12.95, 6.85, 10.63], [13.84, 1.41, 1.62], [7.34, 13.53, 5.5], [2.12, 4.07, 11.67], [0.13, 5.99, 13.73], [4.22, 4.78, 11.02], [3.28, 7.49, 3.8], [2.87, 12.42, 2.74], [7.1, 13.21, 3.16], [10.26, 0.81, 2.92], [7.39, 4.33, 8.47], [3.27, 3.91, 2.55], [0.01, 4.18, 4.11], [10.56, 6.91, 11.01], [8.76, 11.27, 13.75], [13.3, 8.37, 2.82], [4.35, 12.65, 7.31], [13.8, 8.72, 5.3], [13.47, 13.44, 5.7], [5.32, 5.0, 5.82], [8.62, 10.21, 10.3]]}}, "density": {"method": "The volume that VASP's r²SCAN+rVV10 gave after the learned potential's quench.", "known_error": "It was about 4% under the measured density in 32 chalcogenide glasses and films.", "g_per_cm3": 4.13}, "thermal_conductivity": {"method": "Calculated by the harmonic theory of Allen and Feldman, in r²SCAN+rVV10 without spin, by our plane-wave PAW DFT code. That relaxed the cell's atoms again at its volume, to 0.003 eV/Å, and found its force constants by perturbation theory, at 420 eV and Γ. They were interpolated to 4×4×4 wavevectors, with the long-ranged forces of the Born charges. A mode's diffusivity sums its couplings to the others by the heat flux, and we gave that sum's delta function a Gaussian's standard deviation of 0.44 meV, which is four spacings of the lower half of the modes. The modes have Bose–Einstein statistics, and the structure is frozen at every temperature. Anharmonicity, the long free paths of sound waves, any electrons' heat and a film's interfaces are left out.", "known_error": "It usually reads low, and it failed its check on changes. For about 35 chalcogenide glasses and films at room temperature, it gave a median of about 0.75 of the measured value, and 0.6 to 1.15 for eight in ten. Most bulk selenides read about 0.7, as did Ge₂Sb₂Te₅, the best-measured film, while one laboratory's films and two Te-rich glasses mostly read high. It followed the changes among bulk Ge–Ga–Se glasses, but among like tellurides it did worse than assuming none. Other temperatures are unchecked, and many such glasses soften or crystallise below 600 K.", "at_300_k_w_per_m_k": 0.155, "along_x_y_and_z_at_300_k_w_per_m_k": [0.166, 0.156, 0.145], "by_temperature_w_per_m_k": {"100 K": 0.139, "150 K": 0.148, "200 K": 0.152, "250 K": 0.154, "300 K": 0.155, "400 K": 0.157, "500 K": 0.157, "600 K": 0.158}}, "dielectric_response": {"method": "Perturbation theory in r²SCAN+rVV10 by our DFT code, on one shifted k-point, with the ions' part from the harmonic modes at Γ. One soft mode can dominate that part in a cell.", "known_error": "These weren't checked against measurements, and defect levels in a quenched cell's gap can inflate them. In 99 chalcogenide cells the electronic constant was a median 6% above that of a method in VASP, and the static one 9%.", "electronic_dielectric_constant": 7.07, "static_dielectric_constant": 11.0, "mean_born_charges_e": {"Ag": 0.94, "Ge": 2.54, "S": -1.11, "Se": -0.48}}, "run_times": ["r²SCAN+rVV10 relaxation, perturbation theory with a field and Allen–Feldman sums in our DFT code (100 atoms): 2,987 s on 16 vCPUs (AMD EPYC)."]}